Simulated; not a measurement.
{"what": "the N 1s and O 1s XPS lines at a defect", "defect": "La in place of Ti", "place": "in the electrode's outer plane at interface 1", "stack": "monoclinic ZrO₂(010) between TiN(001) electrodes with 5.5 more O per nm²", "series": ["XPS lines: The electrode's outermost Ti site at interface 1, in a stack of monoclinic ZrO₂(010) between TiN(001) electrodes with 5.5 more O per nm², by what takes it"], "model": "The clean cell has 300 atoms and an area of 108 Å², with sides of 10.7 and 10.8 Å. It repeats the electrode and the oxide with no vacuum, so it's a shorted capacitor with two interfaces, whose outer planes of metal are 22.0 Å apart. The electrode is 5 atomic planes of rock-salt TiN(001). It's strained by +3.3% and −2.3% in the plane, to fit the oxide, which has r²SCAN's lattice. The oxide has 6 O atoms beyond its formula for each interface. From interface 1 to 2, its planes of 8 cations have 14, 16, 16, 16, 16, 16, 16 and 14 O atoms before, between and after them. The learned potential PET-MAD annealed its faces from 2200 K, with springs that kept the electrode whole and the layers from mixing. r²SCAN took the lowest of 3 such stacks, tried 14 local disturbances on it (none of the last round lowered it by over 0.06 eV), and relaxed its atoms and period. It is one model, and a real interface has many structures.", "method": "XPS binding energies by ΔSCF in VASP 6.6.1, with plane waves to 420 eV and PAW potentials, in the meta-GGA r²SCAN, the meta-GGA LAK and the GGA PBEsol, each self-consistent. A binding energy is the total energy with one core electron taken from one atom, less the ground state's, with the atoms held. The valence electrons relax about the hole. The hole is spherical and has no spin, and the other core electrons are frozen, so there are no multiplets, spin–orbit splittings, satellites or widths. The structures were relaxed beforehand in our DFT code's r²SCAN. The runs have the one k-point (¼, ¼, 0), 0.2 eV of Gaussian smearing and no spin. The electron goes to the Fermi level, so the cell stays neutral. The hole's periodic images are removed by this study's own model of a Gaussian charge between grounded plates, with the oxide's calculated optical permittivity. The metal's electrons screen the hole, partly on its own atom, whose gain is counted in the bands within about 1 eV of the Fermi level. Holes are made only in the metal and within about 5.5 Å of it, since in so small a cell a further one and its images can pull the oxide's conduction band down to the Fermi level. The defect has the lowest form that a search found near its site, from starts that were built by rule or proposed by learned potentials. It's named as it was built, and its bonds show what it became. Only a few of the added and near atoms have a hole. Most near ones were picked for a bond to an added atom or for the largest change of their potential in our DFT code, so they aren't typical. The Fermi level sets its charge. Its own images are removed by that model too, with the static permittivity and a charge that is fitted to the far atoms' levels. The PAW files are La, N, O, Ti_sv and Zr_sv. Where mixing didn't settle, a run went on by direct minimisation, and any error from FEXCP is that first try's.", "known_errors": "Against measurements, this study's HSE06 values (r²SCAN's at metals) were off on average by 0.32 eV (28.4%) in 55 shifts of atoms at interfaces or defects (with the right sign in 50 of the 51 of 0.3 eV or more), 0.33 eV (12.1%) in 16 shifts between layers (with the right sign in 16 of the 16 of 0.3 eV or more) and 0.42 eV (42% of a typical shift of 1 eV) in 38 lines counted from another element's or from a metal's Fermi level. Our marks are 25% with nine right signs in ten for each of the first two groups, and 0.5 eV for the third. By those, the first misses. Without GeO₂'s values, whose miss led us to change Ge's PAW file, the first group was 0.29 eV (26.6%) off, and the first misses. 49 more measured values have no calculated one. A measured peak's assignment to a bonding is itself often inferred, and some were measured on another shell, as Ga's and Ge's 3d. Of the shifts in the first two groups, O's 12 were 0.50 eV (32.1%) off. As a test of the frozen core, HSE06's shifts between gas molecules were set against all-electron ΔSCF in PySCF: N 1s was, on average over 5 shifts, 0.07 eV (2%) off; O 1s was, on average over 15 shifts, 0.02 eV (1%) off. The oxide's binding energies include this model's interface dipole, and are probably too high: against 18 measurements, such stacks' barriers for electrons in our DFT code's HSE06 were 0.8 eV off on average (25%) with oxidised interfaces and 1.3 eV (42%) with stoichiometric ones, mostly too low. In r²SCAN, in two stacks on Ru, a 4 × 4 mesh of k-points lowered the metal's line by 0.12 to 0.13 eV, which can be most of a metal atom's shift, and six of the oxide's by up to 0.06 eV (6% of a shift of 1 eV). In four stacks, twice the area moved eight of the oxide's lines by −0.07 to +0.12 eV. It raised most those whose hole draws part of an electron into the oxide, as happens where the barrier is low. ", "notes": ["No hole was made on La, as in tests that pulled its empty 4f shell under the filled levels, and didn't converge."], "conventions": "A shift is positive where the binding energy is higher, and counts from a layer's mean line in the clean stack: N 1s from that of the electrode and O 1s from that of the monoclinic ZrO₂(010). A mean line is that of the layer's regular inner atoms, with their mean initial state and the mean screening of up to three of them. In the oxide they are those 3 to 5.5 Å from the metal, which screens them more than it would a thick film, and so unevenly that this zero is uncertain by a few tenths of an eV. A shift's initial-state part is that of the core's Kohn–Sham level in the ground state, and its final-state part is the rest, which comes from how the hole is screened. Each binding energy is calculated as a difference from the same line in a gas, and put on an absolute scale by the measured N 1s at 405.56 eV in NH₃ (as given in Huang, J. Chem. Theory Comput., 20, 7990, 2024) and O 1s at 539.9 eV in H₂O (as given in Huang, J. Chem. Theory Comput., 20, 7990, 2024). A shift uses no measured value. Bader charges are our DFT code's, in r²SCAN, without the hole. Atoms keep their numbers in the clean stack. A depth counts from the plane that divides two layers, which an interface's own atoms can lie on either side of. Added atoms follow the last. A change is an atom's binding energy with the defect, less its own in the clean stack. Places in Å count from the defect's centre, with z across the layers.", "mean_lines_of_the_clean_stack": [{"line": "N 1s", "layer": "electrode", "inner_atoms": 12, "of_which_a_hole_counts_in_the_mean": 1, "shift_eV": "the zero", "N 1s binding energy from the Fermi level, eV": {"r²SCAN": 397.18, "LAK": 397.12, "PBEsol": 397.4}, "standard_deviation_of_their_initial_state_shifts_in_PBEsol_eV": 0.03}, {"line": "O 1s", "layer": "monoclinic ZrO₂(010)", "inner_atoms": 32, "of_which_a_hole_counts_in_the_mean": 3, "shift_eV": "the zero", "O 1s binding energy from the Fermi level, eV": {"r²SCAN": 530.52, "LAK": 530.48, "PBEsol": 530.59}, "standard_deviation_of_their_initial_state_shifts_in_PBEsol_eV": 0.24, "part of the line that is screening by the other layers, in the continuum model, eV": -0.26}], "the_same_atoms_in_the_clean_stack": [{"atom": "N101", "place": "in the electrode's outer plane at interface 1", "bonds_angstrom": {"Ti86": 1.999, "Ti112": 2.055, "Ti113": 2.122, "Ti104": 2.223, "Ti105": 2.228}, "bader_charge": -1.62, "N 1s shift, eV": {"r²SCAN": -0.89, "LAK": -0.92, "PBEsol": -0.84}, "parts_of_PBEsol's_shift_eV": {"initial_state": -0.77, "final_state": -0.07}, "N 1s binding energy from the Fermi level, eV": {"r²SCAN": 396.29, "LAK": 396.19, "PBEsol": 396.55}}, {"atom": "O290", "place": "1.9 Å into the monoclinic ZrO₂(010) from the electrode's outer plane at interface 1", "bonds_angstrom": {"Ti112": 1.822, "Zr129": 2.0}, "bond_angles_degrees": [122], "bader_charge": -1.2, "O 1s shift, eV": {"r²SCAN": -0.72, "LAK": -0.67, "PBEsol": -0.72}, "parts_of_PBEsol's_shift_eV": {"initial_state": -0.13, "final_state": -0.59}, "O 1s binding energy from the Fermi level, eV": {"r²SCAN": 529.8, "LAK": 529.81, "PBEsol": 529.88}, "its_gain_of_electrons_with_the_hole_in_r²SCAN": 0.0}, {"atom": "N100", "place": "in the electrode's outer plane at interface 1", "bonds_angstrom": {"Ti103": 2.04, "Ti85": 2.076, "Ti111": 2.153, "Ti112": 2.155, "Ti104": 2.217}, "bader_charge": -1.65, "N 1s shift, eV": {"r²SCAN": -0.73, "LAK": -0.74, "PBEsol": -0.7}, "parts_of_PBEsol's_shift_eV": {"initial_state": -0.67, "final_state": -0.03}, "N 1s binding energy from the Fermi level, eV": {"r²SCAN": 396.45, "LAK": 396.37, "PBEsol": 396.7}}], "with_the_defect": [{"place": "0.6 Å outside the electrode's outer plane at interface 1", "new_bonds_angstrom": {"N80–La301": 2.8, "N100–La301": 2.4, "N101–La301": 2.35, "N107–La301": 2.6, "N108–La301": 2.56, "O121–La301": 2.96, "O125–La301": 2.94, "Zr135–O290": 2.18, "O290–La301": 2.19}, "atoms_with_a_hole": [{"atom": "N101", "which": "bonded to the added La", "place": "0.3 Å into the electrode from the electrode's outer plane at interface 1", "bonds_angstrom": {"Ti86": 1.906, "Ti105": 2.021, "Ti113": 2.294, "La301": 2.348, "Ti104": 2.354}, "bader_charge": -1.58, "N 1s shift, eV": {"r²SCAN": -1.33, "LAK": -1.37, "PBEsol": -1.28}, "parts_of_PBEsol's_shift_eV": {"initial_state": -1.28, "final_state": 0.0}, "N 1s binding energy from the Fermi level, eV": {"r²SCAN": 395.85, "LAK": 395.75, "PBEsol": 396.12}, "change_eV": {"r²SCAN": -0.44, "LAK": -0.45, "PBEsol": -0.44}, "parts_of_PBEsol's_change_eV": {"initial_state": -0.52, "final_state": 0.08}}, {"atom": "O290", "which": "bonded to the added La", "place": "2.6 Å into the monoclinic ZrO₂(010) from the electrode's outer plane at interface 1", "bonds_angstrom": {"Zr129": 1.993, "Zr135": 2.178, "La301": 2.194}, "bond_angles_degrees": [104, 104, 126], "bader_charge": -1.27, "O 1s shift, eV": {"r²SCAN": -0.71, "LAK": -0.68, "PBEsol": -0.69}, "parts_of_PBEsol's_shift_eV": {"initial_state": -0.51, "final_state": -0.18}, "O 1s binding energy from the Fermi level, eV": {"r²SCAN": 529.81, "LAK": 529.8, "PBEsol": 529.91}, "its_gain_of_electrons_with_the_hole_in_r²SCAN": 0.0, "change_eV": {"r²SCAN": 0.01, "LAK": -0.01, "PBEsol": 0.03}, "parts_of_PBEsol's_change_eV": {"initial_state": -0.38, "final_state": 0.41}}, {"atom": "N100", "which": "bonded to the added La", "place": "0.3 Å into the electrode from the electrode's outer plane at interface 1", "bonds_angstrom": {"Ti103": 1.935, "Ti85": 1.966, "Ti111": 2.26, "Ti104": 2.29, "La301": 2.397}, "bader_charge": -1.59, "N 1s shift, eV": {"r²SCAN": -1.16, "LAK": -1.2, "PBEsol": -1.13}, "parts_of_PBEsol's_shift_eV": {"initial_state": -1.18, "final_state": 0.05}, "N 1s binding energy from the Fermi level, eV": {"r²SCAN": 396.02, "LAK": 395.92, "PBEsol": 396.27}, "change_eV": {"r²SCAN": -0.44, "LAK": -0.46, "PBEsol": -0.42}, "parts_of_PBEsol's_change_eV": {"initial_state": -0.5, "final_state": 0.08}}], "near_atoms_angstrom": {"La301": [0.0, 0.0, 0.0], "O290": [-0.04, -0.8, 2.04], "N101": [-2.15, 0.29, -0.89], "N100": [0.51, 2.19, -0.83], "N108": [-0.14, -2.44, -0.73], "N107": [2.35, -0.77, -0.78], "N80": [0.13, -0.18, -2.79], "O125": [2.52, 0.86, 1.26], "O121": [-1.22, 2.42, 1.18], "Ti111": [2.66, 1.5, -0.64], "Ti104": [-1.73, 2.58, -0.57], "Ti113": [-2.36, -1.99, -0.68], "O293": [-2.28, -2.0, 1.26], "Zr129": [1.87, -0.84, 2.59], "Ti119": [2.06, -2.71, -0.1], "Ti86": [-1.95, 0.27, -2.79], "O126": [-3.06, 0.67, 1.4]}, "PBEsol's initial-state changes of the near atoms' lines, with no hole, eV": {"O290 1s": -0.38, "N101 1s": -0.52, "N100 1s": -0.5, "N108 1s": -0.37, "N107 1s": -0.35, "N80 1s": -0.13, "O125 1s": 0.11, "O121 1s": -0.11, "Ti111 2p": -0.08, "Ti104 2p": -0.41, "Ti113 2p": -0.07, "O293 1s": -0.06, "Zr129 3d": -0.15, "Ti119 2p": -0.09, "Ti86 2p": 0.0, "O126 1s": -0.13}}], "agreement_of_the_functionals_on_the_changes": {"margin": 0.1, "all methods": {"on_each_atom's_sign": {"agree": 2, "disagree": 0, "too_close_to_tell": 1}, "on_each_pair's_order": {"agree": 2, "disagree": 0, "too_close_to_tell": 1}}, "LAK against r²SCAN": {"on_each_atom's_sign": {"agree": 2, "disagree": 0, "too_close_to_tell": 1}, "on_each_pair's_order": {"agree": 2, "disagree": 0, "too_close_to_tell": 1}, "mean_difference": -0.0167, "mean_absolute_difference_as_percent_of_the_mean_size": 5.6, "mean_absolute_difference_in_changes_between_atoms_as_percent_of_their_mean_size": 2.2}, "PBEsol against r²SCAN": {"on_each_atom's_sign": {"agree": 2, "disagree": 0, "too_close_to_tell": 1}, "on_each_pair's_order": {"agree": 2, "disagree": 0, "too_close_to_tell": 1}, "mean_difference": 0.0133, "mean_absolute_difference_as_percent_of_the_mean_size": 4.5, "mean_absolute_difference_in_changes_between_atoms_as_percent_of_their_mean_size": 4.4}}, "median minutes for one hole on 32 CPUs, with each functional starting from the last one's orbitals": {"PBEsol": 13.5, "r²SCAN": 9.8, "LAK": 8.6}, "run_times": ["single points of the ground state in VASP, in PBEsol, then r²SCAN, then LAK, 2 runs (300 atoms): 1,574 to 2,150 s each on 32 vCPUs (AMD EPYC).", "single points with a core hole in VASP, in PBEsol, then r²SCAN, then LAK, 10 runs (300 atoms): 1,194 to 2,770 s each on 32 vCPUs (AMD EPYC)."]}